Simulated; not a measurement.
{"material": "amorphous C₅₃B₂₈Si₁₉ at 2.455 g/cm³", "nominal_atomic_percent": {"B": 28.0, "C": 53.0, "Si": 19.0}, "how_its_cells_were_made": "Learned potentials (NEPs) cooled 6 melts of about 100 atoms (starting temperature 3600 to 4200 K) at 7.9 to 36 K/ps, at the stated density. Of several coolings of each, the amorphous one of lowest energy was annealed by the learned potential PET-MAD. The amorphous ones were 1 from NEP89 and 5 from the NEP fitted to PBEsol. VASP, in r²SCAN+rVV10 without spin, then relaxed each glass's atoms at 0 K. Springs hindered gas molecules from forming while it was hot. The density is an input. So fast a quench leaves far more dangling bonds than a real film has, and the composition may really crystallise or unmix.", "cell": "Number 1 of 6. One cell's values scatter about the glass's.", "atoms_in_the_cell": {"B": 28, "C": 53, "Si": 19}, "structure": {"method": "A learned potential's quench, last relaxed in r²SCAN+rVV10 by our DFT code.", "cubic_cell_side_angstrom": 9.987, "positions_angstrom": {"B": [[2.76, 4.46, 4.9], [4.44, 7.04, 3.03], [9.42, 5.16, 4.26], [1.99, 7.98, 6.74], [2.37, 8.45, 9.14], [5.89, 1.65, 4.25], [2.14, 8.06, 1.67], [1.28, 6.36, 8.86], [1.49, 0.9, 2.89], [8.37, 6.98, 5.97], [5.55, 2.23, 9.26], [8.82, 7.56, 3.76], [7.61, 0.8, 0.16], [1.35, 4.1, 8.66], [7.0, 6.72, 2.22], [8.84, 4.81, 9.26], [5.02, 4.86, 7.07], [5.24, 5.06, 1.27], [4.34, 2.66, 3.46], [1.58, 0.99, 7.05], [3.75, 6.55, 8.5], [9.27, 2.89, 7.53], [9.66, 6.03, 1.89], [6.97, 8.06, 8.21], [3.32, 9.19, 1.78], [6.61, 3.53, 9.17], [5.3, 3.92, 4.75], [2.95, 2.36, 5.64]], "C": [[3.03, 8.81, 7.71], [0.7, 5.13, 1.1], [4.17, 5.16, 8.14], [0.22, 0.73, 3.9], [4.73, 9.26, 1.03], [8.87, 8.23, 5.21], [6.75, 0.68, 3.38], [0.75, 3.52, 7.32], [9.12, 1.48, 6.79], [6.49, 1.77, 0.58], [7.57, 8.95, 5.71], [1.42, 1.95, 1.65], [0.73, 8.52, 1.15], [3.64, 0.89, 5.8], [3.05, 0.39, 7.29], [3.91, 1.19, 8.26], [5.13, 8.77, 9.9], [1.08, 9.11, 9.69], [5.52, 6.26, 2.23], [5.24, 1.29, 8.02], [3.81, 2.14, 9.41], [5.5, 8.26, 8.7], [8.25, 8.51, 9.12], [1.91, 8.35, 5.19], [8.65, 2.98, 2.6], [5.9, 4.69, 5.95], [9.58, 3.63, 3.8], [8.84, 5.49, 5.73], [8.05, 3.82, 8.24], [1.83, 5.43, 5.22], [7.84, 5.23, 0.4], [7.68, 9.85, 8.8], [5.83, 3.14, 3.52], [9.84, 6.45, 3.39], [8.72, 0.38, 1.14], [3.73, 4.35, 1.02], [7.09, 7.69, 6.64], [2.61, 6.89, 9.56], [0.4, 5.1, 9.5], [3.72, 3.39, 4.71], [2.83, 6.94, 2.65], [8.17, 6.12, 1.39], [3.02, 0.28, 2.9], [4.34, 7.9, 7.7], [5.89, 1.07, 6.76], [4.01, 1.44, 2.6], [0.9, 7.03, 7.48], [7.66, 8.01, 2.86], [5.13, 1.13, 5.62], [6.58, 4.51, 0.44], [1.56, 2.46, 6.38], [0.22, 0.27, 6.98], [4.87, 8.11, 4.35]], "Si": [[5.32, 7.46, 6.07], [6.61, 8.97, 4.03], [3.21, 2.45, 1.17], [1.61, 6.81, 4.06], [0.35, 3.46, 2.03], [8.74, 8.43, 1.16], [2.52, 5.75, 1.22], [9.95, 8.68, 8.22], [6.92, 3.24, 1.93], [3.33, 3.92, 9.16], [0.34, 9.36, 5.23], [0.53, 0.48, 0.79], [0.57, 5.41, 6.51], [7.58, 4.57, 6.62], [0.11, 2.25, 5.06], [3.37, 9.38, 4.57], [5.6, 0.78, 1.84], [7.59, 0.46, 6.91], [8.56, 1.1, 2.84]]}}, "density": {"method": "It's an input.", "g_per_cm3": 2.45}, "pressure": {"method": "The static pressure at that density, in r²SCAN+rVV10 by our DFT code.", "known_error": "It was within 1.5 GPa of VASP's in 19 films. It depends on the quench, and isn't a prediction of a deposited film's stress.", "gpa": -6.2}, "thermal_conductivity": {"method": "Calculated by the harmonic theory of Allen and Feldman, in r²SCAN+rVV10 without spin, by our plane-wave PAW DFT code. That relaxed the cell's atoms again at its volume, to 0.003 eV/Å, and found its force constants by perturbation theory, at 500 eV and the k-point (¼, ¼, ¼). They were interpolated to 4×4×4 wavevectors. The long-ranged forces of the Born charges are left out in this cell, where the filled and empty levels at that k-point, which may be a defect's, lie within 0.5 eV, and the levels there are smeared by 0.05 eV. A mode's diffusivity sums its couplings to the others by the heat flux, and we gave that sum's delta function a Gaussian's standard deviation of 2.1 meV, which is four spacings of the lower half of the modes. The modes have Bose–Einstein statistics, and the structure is frozen at every temperature. Anharmonicity, the long free paths of sound waves, any electrons' heat and a film's interfaces are left out.", "known_error": "It failed its check, and can read far too low. For 17 films of silicon nitride, silicon and carbon at room temperature, it gave a median 0.7 of the measured value, and 0.4 to 1.0 for eight in ten. It told them apart no better than one constant does. Hydrogenated silicon came out at a third of the measured value, and a bulk diamond-like carbon at under a tenth. Three carbon films read 0.8 to 1.5 at room temperature, and 0.4 to 0.9 at 100 K.", "cautions": ["Some of these results are doubtful; see the notes after them."], "at_300_k_w_per_m_k": 1.41, "along_x_y_and_z_at_300_k_w_per_m_k": [1.57, 1.18, 1.5], "by_temperature_w_per_m_k": {"100 K": 0.49, "150 K": 0.815, "200 K": 1.07, "250 K": 1.27, "300 K": 1.41, "400 K": 1.61, "500 K": 1.72, "600 K": 1.79}, "notes_on_the_results": {"cautions": ["In this cell, halving or doubling the Gaussian changes the value at 300 K by 11%.", "In this cell, halving or doubling the Gaussian changes the value at 100 K by 27%."]}}, "run_times": ["r²SCAN+rVV10 relaxation, perturbation theory and Allen–Feldman sums in our DFT code (100 atoms): 386 s on 16 vCPUs (AMD EPYC)."]}